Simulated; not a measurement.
{"material": "A free film of α-PbO₂-type (Pbcn) TiO2 with (110) faces, 2 layers of cations thick, at its crystal's own lattice, bare", "series": ["A free film of α-PbO₂-type (Pbcn) TiO2 with (110) faces, at its crystal's own lattice, bare. What changes is the thickness.", "A free film of a compound in the phase α-PbO₂-type (Pbcn) with (110) faces, 2 layers of cations thick, at its crystal's own lattice, bare. What changes is the compound."], "method": "Plane-wave PAW DFT in VASP 6.6.1, with static nuclei and a 600 eV cutoff, on a neutral periodic film of Ti8O16 with 14 Å of vacuum and a dipole correction. It was cut from the crystal's r²SCAN+rVV10 structure (indexed on a cell of 4.535, 5.497 and 4.885 Å at 90.0°, 90.0° and 90.0°), with a face of 4.885 × 7.126 Å at 90.0°. Energies are on a 3×1 k-mesh that is shifted off Γ. Levels are on a 4×2 one with Γ, which can miss a band's edge, and so are HSE06's energies, as differences from r²SCAN+rVV10's. One-shot HSE06 is HSE06's energy and levels on r²SCAN+rVV10's orbitals, without self-consistency. There is no vibrational energy, substrate or electrode. The learned potential PET-MAD, with an electrostatic term of ours, relaxed 366 arrangements of a face on 2 cuts of the crystal, with the inside held, and then 15 whole films. With its steps, r²SCAN+rVV10 relaxed 1 structure. No larger cell was searched, and no other phase unless the film fell into it. Every atom was free, with no symmetry. The other functionals' values are single points on that structure and on its crystal's. By our own marks, a film keeps its phase if at most a twentieth of its middle layers' bonds break, as few are new, and as vectors they lie within 0.35 Å of the crystal's on average. A bond that moves by over 1.2 Å counts as broken.", "known_errors": ["r²SCAN+rVV10's bare surface energies, as means over Wulff shapes, against 17 measured on oxides, nearly all by calorimetry on powders: 28% off on average (our mark is 25%), and 7 are too large in size; the changes between them are 79% off (mark 50%), and 37 of 49 go the right way. This missed our marks. The measurements disagree too: monoclinic ZrO2 has 3.45 J/m² by its heat of solution (Radha et al., 2009), and 1.93 by that of adsorbing water (Drazin and Castro, 2015).", "r²SCAN+rVV10's shifts of the outer atoms, against 18 from diffraction on TiO2, Al2O3, MgO and ZnO: 64% off on average (our mark is 40%), and 12 are too large in size; 16 of 18 have the right sign. This missed our marks.", "The crystals' ionisation energies in HSE06, one-shot or self-consistent, against 9 from photoemission on oxides and GaN: 7% off on average (our mark is 10%), and 3 are too large in size; the changes between them are 71% off (mark 50%), and 24 of 27 go the right way. This missed our marks.", "A search with twice the effort, from another seed, found a lower form, by over 0.02 J/m², in 0 of 40 bare films that keep their phase. The largest gain was 0.00 J/m², or 0% of their mean surface energy.", "The records give the forms so found, but a film with no such start may have missed as much.", "In PBEsol, Quantum ESPRESSO's energies for each area differ from VASP's by 1.1% on average, in 82 of our bare films.", "On average over the 83 of our bare TiO2 films that had both, one-shot HSE06 differs from self-consistent HSE06 by 1.2% in the energy for each area, -0.04 eV (-0.4%) in the ionisation energy and +0.40 eV (+10.1%) in the gap.", "All these functionals put the anatase, brookite and α-PbO₂-type crystals under rutile, but calorimetry has the first two 27 and 7 meV per cation over it (Ranade et al., 2002), so comparisons of TiO2's phases are biased against rutile."], "thickness_at_the_crystal's_density_nm": 0.7, "r²SCAN+rVV10_phase": "Of the 36 bonds that its middle has as cut, it has broken 0, and it has made 0 new. As vectors they lie 0.34 Å from the crystal's. The coordination there is 5.0. So it keeps its phase.", "energies": {"about": "The film's energy over that of its crystal, for the area of its two faces, so it's their mean.", "surface_energy_J_per_m2": {"r²SCAN+rVV10": 1.226, "r²SCAN": 1.008, "PBEsol": 0.869, "LDA": 1.04, "one-shot HSE06": 0.836, "HSE06": 0.844, "spread_as_percent_of_the_main_value": 32}, "the_compound's_usual_phase": "rutile (P4₂/mnm)", "the_film's_energy_over_that_phase's_crystal_meV_per_cation": {"r²SCAN+rVV10": 639.2, "r²SCAN": 528.2, "PBEsol": 448.9, "LDA": 536.7, "one-shot HSE06": 445.5, "HSE06": 451.6}, "its_own_crystal's_part_of_that_meV_per_cation": {"r²SCAN+rVV10": -26.6, "r²SCAN": -19.5, "PBEsol": -23.0, "LDA": -28.2, "one-shot HSE06": -8.7, "HSE06": -6.7}}, "r²SCAN+rVV10_stress": {"about": "The film's stress beyond its crystal's, as the mean of its two faces. It's positive where a face would shrink, and x is along the cell's first axis.", "surface_stress_N_per_m": {"xx": -5.02, "yy": -1.67, "xy": 0.0}}, "levels_eV": {"the_top's_vacuum_over_the_bottom's": {"r²SCAN+rVV10": 0.0, "r²SCAN": 0.0, "PBEsol": 0.0, "LDA": 0.0, "HSE06": 0.0}, "about_the_edges": "Against the vacuum beside each face. The film's own edges are its last filled and first empty levels, wherever in the film they lie. The crystal's edges are those of the bulk, placed by the mean potential at the middle layers' cations, so they leave out surface states and confinement.", "the_film's_own_edges": {"r²SCAN+rVV10": {"top": {"ionisation_energy": 7.83, "electron_affinity": 4.53}, "bottom": {"ionisation_energy": 7.83, "electron_affinity": 4.53}, "gap": 3.29}, "one-shot HSE06": {"top": {"ionisation_energy": 8.53, "electron_affinity": 3.67}, "bottom": {"ionisation_energy": 8.54, "electron_affinity": 3.67}, "gap": 4.87}, "HSE06": {"top": {"ionisation_energy": 8.58, "electron_affinity": 4.08}, "bottom": {"ionisation_energy": 8.58, "electron_affinity": 4.08}, "gap": 4.5}}, "the_crystal's_edges": {"r²SCAN+rVV10": {"top": {"ionisation_energy": 7.28, "electron_affinity": 4.22}, "bottom": {"ionisation_energy": 7.28, "electron_affinity": 4.23}, "gap": 3.05}, "one-shot HSE06": {"top": {"ionisation_energy": 7.94, "electron_affinity": 3.34}, "bottom": {"ionisation_energy": 7.94, "electron_affinity": 3.34}, "gap": 4.59}, "HSE06": {"top": {"ionisation_energy": 7.93, "electron_affinity": 3.73}, "bottom": {"ionisation_energy": 7.93, "electron_affinity": 3.73}, "gap": 4.2}}}, "r²SCAN+rVV10_structure": {"about": "Coordinations are Hoppe's effective ones, with their weighted bond lengths. An anion's charge is Bader's, with its hydrogens'. A face's anions are those down to 1.2 Å under its outer layer of cations.", "space_group_within_0.05_A": "P2_1/c", "its_cut_leaves_two_like_faces": true, "the_crystal": {"coordination": 5.6, "bond_A": 1.941, "bader_charge_e": 2.36, "anions": ["8 O on 3 cations at 1.97 Å, -1.18 e"]}, "layers_of_cations_from_the_top": {"coordination": [5.0, 5.0], "bond_A": [1.899, 1.899], "bader_charge_e": [2.29, 2.29]}, "spacings_between_them_A": [3.457], "their_changes_from_the_crystal's_percent": [-1.2], "each_face's_anions_and_any_foreign_ones_inside": {"top": ["2 O on 2 cations at 1.82 Å, -1.03 e", "4 O on 3 cations at 1.95 Å, -1.21 e"], "bottom": ["2 O on 2 cations at 1.82 Å, -1.03 e", "4 O on 3 cations at 1.95 Å, -1.21 e"]}, "cell_A": [[4.885, 0.0, 0.0], [0.0, 7.126, 0.0], [0.0, 0.0, 19.8]], "fractional_positions": {"O": "0.5535 0.9520 0.6464; 0.9461 0.4520 0.6464; 0.0805 0.0874 0.6139; 0.4190 0.5874 0.6139; 0.5863 0.2681 0.5710; 0.9132 0.7681 0.5710; 0.0781 0.4037 0.5236; 0.4215 0.9037 0.5236; 0.9215 0.0500 0.4764; 0.5781 0.5500 0.4764; 0.0863 0.6856 0.4290; 0.4133 0.1856 0.4290; 0.5806 0.8664 0.3861; 0.9191 0.3664 0.3861; 0.4461 0.5017 0.3536; 0.0535 0.0017 0.3536", "Ti": "0.2257 0.3360 0.6019; 0.2738 0.8360 0.6019; 0.7438 0.0283 0.5727; 0.7558 0.5283 0.5727; 0.2558 0.4254 0.4273; 0.2438 0.9254 0.4273; 0.7738 0.1177 0.3981; 0.7258 0.6177 0.3981"}}, "run_times": ["a crystal's r²SCAN+rVV10 relaxation in VASP, with steps from PET-MAD, 2 runs (12 to 24 atoms): 394 to 976 s each on 16 vCPUs (AMD EPYC, Intel Xeon).", "a search of the faces with the learned potential PET-MAD, 3 runs (24 atoms): 85 to 257 s each on 16 vCPUs (AMD EPYC, Intel Xeon).", "a film's r²SCAN+rVV10 relaxation in VASP, with steps from PET-MAD (24 atoms): 253 s on 16 vCPUs (Intel Xeon).", "relaxations with the learned potential PET-MAD (24 atoms): 18 s on 8 vCPUs (AMD EPYC).", "a film's single points in VASP, in r²SCAN+rVV10, r²SCAN, PBEsol and the LDA, with Bader's charges by critic2 (24 atoms): 320 s on 16 vCPUs (AMD EPYC).", "a film's one-shot HSE06 single point in VASP, after one in r²SCAN+rVV10 (24 atoms): 321 s on 16 vCPUs (AMD EPYC).", "a film's HSE06 single point in VASP, after one in r²SCAN+rVV10 (24 atoms): 2,147 s on 32 vCPUs (AMD EPYC).", "a crystal's single points in VASP, in r²SCAN+rVV10, r²SCAN, PBEsol and the LDA, with Bader's charges by critic2, 2 runs (6 to 12 atoms): 170 to 214 s each on 8 vCPUs (AMD EPYC).", "a crystal's one-shot HSE06 single point in VASP, after one in r²SCAN+rVV10, 2 runs (12 atoms): 201 to 297 s each on 16 vCPUs (AMD EPYC, Intel Xeon).", "a crystal's HSE06 single point in VASP, after one in r²SCAN+rVV10, 3 runs (6 to 12 atoms): 2,179 to 6,392 s each on 32 vCPUs (AMD EPYC, Intel Xeon).", "a crystal's single points in VASP, in r²SCAN+rVV10, r²SCAN, PBEsol and the LDA, with Bader's charges by critic2 (12 atoms): 270 s on 16 vCPUs (AMD EPYC).", "a crystal's r²SCAN+rVV10 relaxation in VASP, with steps from PET-MAD, 2 runs (6 atoms): 218 to 370 s each on 8 vCPUs (AMD EPYC, Intel Xeon).", "a crystal's one-shot HSE06 single point in VASP, after one in r²SCAN+rVV10 (6 atoms): 351 s on 8 vCPUs (AMD EPYC)."]}